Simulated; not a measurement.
{"formula": "BaGeSiS4", "space_group": "P2_1/m", "property": "point defect", "of": {"defect": "Fe on Ge's site"}, "method": {"name": "r²SCAN+rVV10 supercell at one k-point, searched from several starting structures in PBEsol, corrected for its size, and set against HSE06's band edges", "program": "VASP 6.6.1, with our DFT code for the band edges and the permittivity, and pydefect 0.10.1 for the correction", "known_error": "Twenty-nine levels of Ti to Cu, nearly all in tetrahedral semiconductors, were 0.2 eV from measured ones on average, but both in gaps of over 3.5 eV were 0.8 too high; formation energies were 0.5 eV off for Schottky and Frenkel pairs, nearly all in halides, and a like calculation of neutral oxygen vacancies was 0.8 eV off."}, "notes": ["Charges from +2 to −4 were calculated, in a supercell of 56 atoms whose images lie 11.0 Å apart. There, at one k-point, VASP relaxed 36 defect structures with PBEsol, and then, with r²SCAN+rVV10, the best at each charge that the defect held. A relaxation stops, often at its first step in the second functional, once it is predicted to gain under 4 meV more in the first or 8 meV in the second, and that gain is counted. One that runs out of steps may have up to 50 meV left. The size correction (after Kumagai and Oba) uses a static permittivity of 7.6 to 13.4 by axis.", "The remaining notes are on the crystal's structure and ground state.", "The gap in r²SCAN+rVV10 is typically 20 to 30% too narrow, by our tests."], "caution": "Some of these results are doubtful; see the notes after them.", "values": {"host_band_gap_eV": 3.4, "stable_charges": null, "transition_levels": [{"charges": "+1/0", "above_valence_band_eV": 0.94, "below_conduction_band_eV": 2.46}, {"charges": "0/-1", "above_valence_band_eV": 2.66, "below_conduction_band_eV": 0.74}, {"charges": "-1/-2", "above_valence_band_eV": null, "below_conduction_band_eV": null}, {"charges": "-2/-3", "above_valence_band_eV": null, "below_conduction_band_eV": null}], "formation_energy_with_fermi_level_at_valence_band_top_eV": {"+2": 0.47, "+1": -0.13, "0": 0.81, "-1": 3.46, "-2": null, "-3": 9.63}, "formation_energy_with_fermi_level_in_mid_gap_eV": 0.81, "growth_for_these_energies": {"favours_the_defect": "most", "chemical_potentials_from_elements_at_0_K_eV": {"Fe": -0.46, "Ge": 0.0}, "in_equilibrium_with": ["the phases into which the crystal would decompose, in its place", "elemental Ge", "solid BaSi₂S₅ (structure by analogy)", "solid Ba₂SiS₄ (structure by analogy)", "solid FeS₂ from the Materials Project"]}, "unpaired_electrons": {"+1": 5, "0": 4, "-1": 3, "-2": 0, "-3": 1}, "capture_of_a_carrier": {"charge_before": 1, "captures": "electron", "zero_phonon_line_eV": 2.46, "relaxation_energy_eV": 0.47, "mean_phonon_energy_meV": 34, "huang_rhys_factor": null, "classical_barrier_to_nonradiative_capture_eV": 2.09, "emission_peak_if_radiative_eV": 1.99, "emission_width_at_300_K_eV": 0.39}}, "structure": {"cell": {"a": 7.4, "b": 6.544, "c": 7.726, "beta": 108.05}, "sites": [["Ba", "2e", 0.0119, 0.25, 0.2468], ["Ge", "2e", 0.4877, 0.25, 0.2361], ["Si", "2e", 0.3089, 0.25, 0.7722], ["S", "2e", 0.0718, 0.25, 0.8645], ["S", "2e", 0.585, 0.25, 0.9694], ["S", "4f", 0.2857, 0.5049, 0.5933]], "relaxed_in": "r²SCAN+rVV10", "starting_structure": "a calculated one from the Alexandria database"}, "ground_state": {"method": "r²SCAN+rVV10", "program": "our DFT code", "energy_above_hull_meV_per_atom": 30, "magnetic_order": "none"}, "notes_on_the_results": {"notes": ["Aligned by the mean electrostatic potential, HSE06's valence-band top lies 0.39 eV below r²SCAN+rVV10's, and its conduction-band bottom 0.25 eV above r²SCAN+rVV10's, whose gap is 2.76 eV with the supercell's settings. Unless it is said below, a deep level stays put while those edges move, so its depth changes by that edge's shift.", "At a charge of 0, with four unpaired electrons and 93% of the atoms' spin on one Fe, it has 4 S at 2.35 to 2.45 Å, where Ge had 3 S at 2.39 Å, and lies 0.6 Å off the site, and one S atom has moved 1.0 Å towards the defect's site. At a charge of −1, with three unpaired electrons and 96% of the atoms' spin on one Fe, it has 4 S at 2.37 to 2.53 Å, where Ge had 3 S at 2.39 Å, and lies 0.6 Å off the site, and 2 S atoms have moved 0.8 to 0.9 Å off their sites. At a charge of +1, with five unpaired electrons and 84% of the atoms' spin on one Fe, it has 4 S at 2.32 to 2.36 Å, where Ge had 3 S at 2.39 Å, and lies 0.8 Å off the site, and one S atom has moved 1.2 Å towards the defect's site. At a charge of −3, with one unpaired electron and 85% of the atoms' spin on one Fe, it has 3 S at 2.17 to 2.53 Å, 1 Si at 2.21 Å and 1 Ge at 2.31 Å, where Ge had 3 S at 2.39 Å, and lies 2.8 Å off the site, and 2 S atoms have moved 1.2 to 1.4 Å off their sites.", "These energies put the crystal 30 meV per atom above its competing phases, so the chemical potentials are those at which those phases coexist.", "At a charge of +1 the defect can capture an electron from the conduction-band bottom, which frees 2.46 eV. The atoms then move, by 7.2 amu^½ Å in mass-weighted distance, and give 0.47 eV to phonons, so the emission peaks at 1.99 eV. Of that relaxation, 0.18 eV is the correction for the cell's size, mostly for the ions' polarisation beyond it. The motion and its forces are only those within the cell. By the forces that set off that motion, the phonons' mean energy is 34 meV, and so the Huang–Rhys factor is 14. That makes the band 0.30 eV wide at half its height in the cold, and 0.39 eV at 300 K. The two states' parabolas cross 2.1 eV up, which is the classical barrier to capture without light. Any error in HSE06's gap passes into these energies. Stiff modes rule the phonons' mean energy, and far softer ones the atoms' motion, so that Huang–Rhys factor can't be trusted. The electron is taken from its band's edge, though by this method it first traps itself in this crystal, by 0.25 eV, which would lower the zero-phonon line by as much. This isn't the light of a transition within Fe's own d or f shells, which wasn't calculated. In our tests in GaN, this method's emission peaks were 0.15 to 0.9 eV too low.", "At a charge of −3 at least one starting structure didn't settle, or rearranged the whole cell, and is left out. Where Fe has a partly filled d or f shell, its levels are less sure, since r²SCAN misplaces such a shell.", "The closed shell at a charge of −2 came out unstable beside a stable open one, from whose structure it wasn't started. So a lower form or spin of it may have been missed, and its energy and levels aren't settled.", "These numbers aren't settled, and are only for information. The charges that came out stable are +1, 0, −1 and −3. With the Fermi level at the valence-band top, the formation energy came out at 8.14 eV at a charge of −2. Counted from the valence-band top, the runs put the level (−1/−3) at 3.08 eV.", "With the Fermi level at the valence-band top, the formation energy is 14.24 eV at a charge of −4. By these runs that charge is never stable, and in a larger cell the defect may not keep it.", "With the Fermi level less than 0.13 eV above the valence-band top, or less than 0.19 eV below the conduction-band bottom, its energy is below zero, so it would form until it had pushed the Fermi level back.", "Its structure at a charge of −2 isn't described here, and may differ by bonds that are broken or made. At a charge of −3 it has moved so far that it is really an interstitial beside a vacancy. An electron that might trap itself beside it wasn't sought. Only the nearest neighbours are listed, so longer bonds may be left out. HSE06 often makes so wide a gap too narrow, by a few tenths of an eV or, in the widest, by over 2 eV, so levels may lie further from one edge or both than is given, and one just inside the true gap may be missed. The edges' error also passes into the formation energies of charged states, and of those with a shallow or localised carrier."]}, "run_times": {"this_property": ["Our DFT code, r²SCAN single point (14 atoms, 24 k-points): 8 s on 4 vCPUs (Intel Xeon).", "Our DFT code, r²SCAN single point (14 atoms, 120 k-points): 7 s on 16 vCPUs (Intel Xeon).", "Our DFT code, r²SCAN single point with band energies, 2 runs (14 atoms, 24 k-points): 7 s (bands at 40 k-points) and 20 s (bands at 85 k-points) on 16 vCPUs (Intel Xeon).", "Our DFT code, r²SCAN single point with band energies, 3 runs (14 atoms): from 15 s (24 k-points, bands at 20 k-points) to 22 s (24 k-points, bands at 36 k-points) on 4 vCPUs (Intel Xeon), summing to 54 s.", "Our DFT code, HSE06 single point with band energies (14 atoms, 24 k-points, bands at 4 k-points): 6.1 min on 16 vCPUs (Intel Xeon).", "Our DFT code, r²SCAN DFPT Γ-point phonons, permittivity and Born charges with their ground state (14 atoms, 40 k-points, 144-point k-mesh for the field's response in a reduced basis): 6.1 min on 16 vCPUs (Intel Xeon).", "pydefect, finite-size charge corrections, 41 runs: 2 to 4 s each on 4 vCPUs, summing to 86 s.", "Its runs, timed or not, include those on the perfect crystal, and any on an element, but not those behind its hull of competing phases."]}}